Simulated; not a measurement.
{"formula": "Ni5Te2O12", "space_group": "C2", "property": "effective masses", "method": {"name": "r²SCAN+U without spin–orbit coupling or phonons, as the bare bands' conductivity masses, averaged over each edge's carriers at 300 K", "program": "The DFT code and BoltzTraP2 26.3.1"}, "notes": ["A carrier's mass is the harmonic mean over directions.", "The distance to the next band is the least at one k-point, among the states within 0.1 eV of the edge.", "The moments are held in their order, which a real crystal may have lost at 300 K. Another order, even of nearly the same energy, can halve or double a heavy mass.", "Values are capped at 50 mₑ. A heavier mass is only rough, and the interpolation's noise can make it far too light.", "These masses can depend strongly on the U, and with the same U two codes differed by a quarter in one of our tests. Real carriers in such a crystal may hop as small polarons, which are left out.", "The remaining notes are on the crystal's structure and ground state.", "In our tests on oxides of divalent Mn or Ni, the gap in r²SCAN with a U was mostly too narrow, by up to 1.8 eV.", "r²SCAN+U can choose the wrong magnetic order, or give one to a crystal that really has none."], "caution": "Some of these results are doubtful; see the notes after them.", "structure": {"cell": {"a": 5.032, "b": 8.91, "c": 9.823, "beta": 103.4}, "sites": [["Ni", "2a", 0, 0, 0], ["Ni", "2a", 0, 0.3408, 0], ["Ni", "2b", 0, 0.8658, 0.5], ["Ni", "4c", 0.2362, 0.669, 0.7435], ["Te", "2a", 0, 0.6707, 0], ["Te", "2b", 0, 0.1948, 0.5], ["O", "4c", 0.0889, 0.0331, 0.3903], ["O", "4c", 0.1115, 0.5202, 0.8839], ["O", "4c", 0.1139, 0.8219, 0.8863], ["O", "4c", 0.1232, 0.1702, 0.8893], ["O", "4c", 0.1248, 0.7236, 0.3916], ["O", "4c", 0.1476, 0.3345, 0.383]], "relaxed_in": "r²SCAN+U (U = 2.4 eV on Ni)", "starting_structure": "a calculated one from the Alexandria database"}, "values": {"electron_mass_mₑ": 15, "electron_masses_by_direction_mₑ": {"along a": 6.2, "along b": 28, "normal to the ab plane": "over 50"}, "electron_density_of_states_mass_mₑ": 13, "effective_density_of_conduction_states_at_300_K_per_cm3": 1.2e+21, "distance_to_the_next_conduction_band_of_its_spin_eV": 0.03, "hole_mass_mₑ": 7.8, "hole_masses_by_direction_mₑ": {"along a": 3.1, "along b": 17, "normal to the ab plane": "over 50"}, "hole_density_of_states_mass_mₑ": 8.3, "effective_density_of_valence_states_at_300_K_per_cm3": 6e+20, "distance_to_the_next_valence_band_of_its_spin_eV": 0.18}, "ground_state": {"method": "r²SCAN+U", "program": "dft", "energy_above_hull_meV_per_atom": 112, "magnetic_order": "antiferromagnetic"}, "notes_on_the_results": {"notes": ["Electrons: 6.15 mₑ along a, 28.1 along b and 170 normal to the ab plane, with a harmonic mean of 14.7. Their density-of-states mass, with all bands and valleys, is 13.1 mₑ. At the edge's own wavevector, the next band of its spin lies 0.25 eV higher. Among the states within 0.1 eV of the edge, that vertical distance falls to about 0.03 eV.", "Holes: 3.09 mₑ along a, 17.2 along b and 950 normal to the ab plane, with a harmonic mean of 7.84. Their density-of-states mass, with all bands and valleys, is 8.33 mₑ. At the edge's own wavevector, the next band of its spin lies 0.43 eV lower. Among the states within 0.1 eV of the edge, that vertical distance falls to about 0.18 eV.", "The gap of these bands, 0.74 eV, is well under HSE06's, 1.75, but HSE06 can overstate the gaps of such compounds, so either may be the nearer.", "The magnetic cell is twice as large as the crystal's primitive cell. That folds the bands, so the next band can be the same one, brought from another wavevector."], "on_the_method": {"known_error": "We have no test on magnets or on bands as narrow as its electrons' and holes', whose masses depend strongly on the functional and the U, and whose real carriers often hop as small polarons."}}, "run_times": {"this_property": ["r²SCAN+U single point with band energies, 9 runs (38 atoms, 120 k-points, spin-polarised): from 1.9 min (bands at 1 k-point) to 9.8 min (bands at 149 k-points) on 16 vCPUs, summing to 44 min.", "BoltzTraP2, band interpolation and Boltzmann transport (38 atoms, 14 bands, 455 irreducible k-points): 8 s on 4 vCPUs (AMD EPYC).", "Together these used 12 vCPU-hours."]}}